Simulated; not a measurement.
{"formula": "Y3SeO7", "space_group": "C222_1", "property": "orbital make-up of the electronic states", "method": {"name": "r²SCAN, with Löwdin's projections of the states", "program": "our DFT code", "known_error": "In our tests on 61 crystals, our DFT code and VASP agreed within 0.05 eV on a centre and 1 point on a share nine times in ten, but another choice of orbitals often changes a share by 10 to 60% of itself, and typically moves a centre by 0.1 eV, or by 0.3 for an early metal's d and 0.7 for a metal's p."}, "notes": ["Our DFT code projects the states on free atoms' orbitals, made orthogonal by Löwdin's method, and our own script averages over energy, so counts and shares are approximate.", "A shell's centre is the mean energy of the middle 80% of its filled states, over all its element's atoms, and its marks are the means around their 10% and 90% points. Its count includes its share of the bonds, so a formally empty shell has one too.", "What a shell has below the lowest energy that is counted, as in the 2s bands of N, O and F, is left out, so its count can be short.", "Energies are from the Fermi level, and states are counted down to −12 eV. A shell may have gaps between its marks, so its centre is a mean and needn't be a level. Weight in a distant band can pull a mark far out, and the centre too.", "Densities of states are of both spins, and are converged to about 5%, except beside narrow peaks and in dips. Those at the Fermi level are averaged over about 0.1 eV, so beside a steep edge they take in its tail.", "The rest of the states lies in shells that aren't named, such as most elements' outer s, or in no orbital, as between the atoms. Most metals' empty p shells aren't projected on, so their neighbours' counts and shares take in part of that weight.", "The d shell of Y is wide enough to take in part of the neighbours' states, so its weight in the filled states and at the Fermi level can be too high.", "These states are calculated without spin–orbit coupling, which would split Se 4p."], "structure": {"cell": {"a": 7.458, "b": 10.37, "c": 7.379}, "sites": [["Y", "4a", 0.0365, 0, 0], ["Y", "8c", 0.235, 0.2668, 0.7547], ["Se", "4a", 0.5087, 0, 0], ["O", "4b", 0, 0.1301, 0.25], ["O", "4b", 0, 0.5545, 0.25], ["O", "4b", 0, 0.8608, 0.25], ["O", "8c", 0.1772, 0.3777, 0.0316], ["O", "8c", 0.2027, 0.3735, 0.4788]], "relaxed_in": "r²SCAN", "starting_structure": "a calculated one from the Alexandria database"}, "values": {"filled_shells": {"Y 4d": {"electrons_per_atom": 1.1, "centre_eV": -3.9, "lower_mark_eV": -5.8, "upper_mark_eV": -2.6}, "Se 4p": {"electrons_per_atom": 1.7, "centre_eV": -7.31, "lower_mark_eV": -8.9, "upper_mark_eV": -5.1}, "O 2p": {"electrons_per_atom": 4.8, "centre_eV": -3.6, "lower_mark_eV": -6.2, "upper_mark_eV": -2.2}}, "states_at_the_fermi_level_per_eV_per_atom": 0.15, "mean_states_per_eV_per_atom_in_ranges_from_the_fermi_level": {"−1.5 to 0 eV": 0.061, "−0.3 to 0 eV": 0.22, "0 to 0.3 eV": 0.11, "0 to 1.5 eV": 0.061}, "shares_at_the_fermi_level_percent": {"O 2p": 64, "Y 4d": 6, "Se 4p": 4, "the rest": 26}, "states_at_the_fermi_level_per_eV_per_atom_of_its_element": {"Y 4d": 0.035, "Se 4p": 0.066, "O 2p": 0.15}}, "ground_state": {"method": "r²SCAN", "program": "our DFT code", "energy_above_hull_meV_per_atom": 118, "magnetic_order": "none"}, "notes_on_the_results": {"notes": ["Within 1.5 eV of the Fermi level the density of states, per eV and atom and averaged over about 0.1 eV, is highest (0.25) at −0.15 eV. It stays above half of that from −0.38 to +0.08 eV. Unaveraged, it is under 0.002, as in a gap or a very light band, from about −1.63 to −0.68 eV.", "The remaining notes are on the crystal's structure and ground state.", "The ground state's Fermi level lies about 0.7 eV above a gap of about 0.9 eV, with 2 electrons between them for every 22 atoms, and about 1.1 eV below a gap of about 1.9 eV, with 2 holes between them for every 22 atoms."]}, "run_times": {"this_property": ["Our DFT code, r²SCAN single point with density of states (22 atoms, 180 k-points, 1,089-point k-mesh for the density of states): 90 s on 16 vCPUs (AMD EPYC)."]}}